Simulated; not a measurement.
{"formula": "Ga2TeSe2", "space_group": "I4_1md", "property": "point defect", "of": {"defect": "Te on Ga's site"}, "method": {"name": "r²SCAN+rVV10 supercell at one k-point, searched from several starting structures in PBEsol, corrected for its size, and set against HSE06's band edges", "program": "VASP 6.6.1, with our DFT code for the band edges and the permittivity, and pydefect 0.10.1 for the correction", "known_error": "This sort of defect wasn't checked systematically, but donors' levels deeper than 0.1 eV were 0.4 eV from measured ones on average, and anion vacancies' 0.6 eV, and localised holes were up to 0.8 eV too deep; formation energies were 0.5 eV off for Schottky and Frenkel pairs, nearly all in halides, and a like calculation of neutral oxygen vacancies was 0.8 eV off."}, "notes": ["Charges from +3 to −3 were calculated, in a supercell of 50 atoms whose images lie 10.7 Å apart. There, at one mean-value k-point, away from Γ, VASP relaxed 28 defect structures with PBEsol, and then, with r²SCAN+rVV10, the best at each charge that the defect held. A relaxation stops, often at its first step in the second functional, once it is predicted to gain under 4 meV more in the first or 8 meV in the second, and that gain is counted. One that runs out of steps may have up to 50 meV left. The size correction (after Kumagai and Oba) uses a static permittivity of 7.8 to 9.5 by axis.", "The remaining notes are on the crystal's structure and ground state.", "The gap in r²SCAN+rVV10 is typically 20 to 30% too narrow, by our tests.", "With spin–orbit coupling a gap in r²SCAN+rVV10 is usually too narrow, so it needn't be nearer the real one than the gap without."], "caution": "Some of these results are doubtful; see the notes after them.", "values": {"host_band_gap_eV": 2.52, "stable_charges": [1, 0, -1, -3], "further_charges_may_be_stable": true, "transition_levels": [{"charges": "+1/0", "above_valence_band_eV": null, "below_conduction_band_eV": null}, {"charges": "0/-1", "above_valence_band_eV": 1.14, "below_conduction_band_eV": 1.38, "kind": "hole localised at the defect"}, {"charges": "-1/-3", "above_valence_band_eV": 1.79, "below_conduction_band_eV": 0.74}], "formation_energy_with_fermi_level_at_valence_band_top_eV": {"+3": 1.41, "+2": 1.26, "+1": 1.14, "0": 1.71, "-1": 2.85, "-2": 4.72, "-3": 6.43}, "formation_energy_with_fermi_level_in_mid_gap_eV": 1.59, "growth_for_these_energies": {"favours_the_defect": "most", "chemical_potentials_from_elements_at_0_K_eV": {"Te": 0.0, "Ga": -1.03}, "in_equilibrium_with": ["elemental Te", "solid Ga₂Se₃ from the Materials Project"]}, "opposite_growth": {"chemical_potentials_from_elements_at_0_K_eV": {"Te": -0.29, "Ga": -0.54}, "in_equilibrium_with": ["solid GaSe from the Materials Project", "solid GaTe from the Materials Project"], "adds_to_formation_energy_eV": 0.78}, "unpaired_electrons": {"+1": 0, "0": 1, "-1": 0, "-3": 0}, "capture_of_a_carrier": {"charge_before": 0, "captures": "electron", "zero_phonon_line_eV": 1.38, "relaxation_energy_eV": 0.46, "mean_phonon_energy_meV": 17, "huang_rhys_factor": 28.1, "classical_barrier_to_nonradiative_capture_eV": 0.45, "emission_peak_if_radiative_eV": 0.92, "emission_width_at_300_K_eV": 0.37}}, "structure": {"cell": {"a": 7.279, "c": 10.672}, "sites": [["Ga", "8b", 0, 0.2252, 0], ["Te", "4a", 0, 0, 0.5994], ["Se", "8b", 0, 0.2497, 0.2256]], "relaxed_in": "r²SCAN+rVV10", "starting_structure": "a calculated one from the Materials Project"}, "ground_state": {"method": "r²SCAN+rVV10", "program": "our DFT code", "energy_above_hull_meV_per_atom": 0, "magnetic_order": "none"}, "notes_on_the_results": {"notes": ["From another starting structure this defect rearranged the whole cell, so a lower form exists, its energies are upper limits, and its levels may be wrong.", "Aligned by the mean electrostatic potential, HSE06's valence-band top lies 0.24 eV below r²SCAN+rVV10's, and its conduction-band bottom 0.27 eV above r²SCAN+rVV10's, whose gap is 2.01 eV with the supercell's settings. These values leave out spin–orbit coupling, which narrows the ground state's gap by 0.17 eV. Unless it is said below, a deep level stays put while those edges move, so its depth changes by that edge's shift.", "The level (+1/0) isn't settled, since if the localised hole comes out too deep, it comes out too near the valence band. The crossing (+1/−1) doesn't depend on that, and lies 0.85 eV above the valence-band top. At the level (0/−1) the hole is localised on and around one Te (one with 1 Se and 1 Te neighbours). Its energy is taken from the orbital that it empties, in the distorted cell with that orbital filled, since r²SCAN would spread it out, and moves with the valence-band top from r²SCAN to HSE06. The level (−1/−3) takes more than one electron at once, but there the charge −2 lies 0.08 eV higher, so near that a negative U isn't shown.", "At a charge of +1, it has 3 Se at 2.73 to 3.10 Å and 2 Te at 2.85 to 3.32 Å, where Ga had 3 Se at 2.41 to 2.46 Å and 1 Te at 2.57 Å, and lies 0.7 Å off the site, and 2 Te atoms have moved 0.8 to 0.9 Å off their sites. At a charge of −1, it has 2 Se at 2.69 to 3.08 Å, 1 Te at 2.76 Å and 1 Ga at 3.01 Å, where Ga had 3 Se at 2.41 to 2.46 Å and 1 Te at 2.57 Å (of which 1 Se is now 3.66 Å away), and lies 1.1 Å off the site, and one Te atom has moved 0.9 Å away from the defect's site. At a charge of −3, it has 1 Ga at 2.56 Å and 1 Te at 2.79 Å, where Ga had 3 Se at 2.41 to 2.46 Å and 1 Te at 2.57 Å (of which 3 Se are now 3.24 to 4.01 Å away), and lies 1.8 Å off the site, and one Te atom has moved 1.9 Å away from the defect's site. At a charge of 0 the defect has the localised hole. 36% of its orbital is on one Te, with 34% on one Se nearby. The Te's bond to Se, of 2.69 Å, hardly changes, and its bond to Te, of 2.76 Å, lengthens by 0.03 Å. Of the atoms that hold it, one Se and one Te close from 3.66 to 3.16 Å.", "At a charge of +3 it or the atoms near it can rearrange, but the best such structure that was found misses being stable by 0.27 eV where it comes nearest: it has 3 Se at 2.54 to 2.63 Å, where Ga had 3 Se at 2.41 to 2.46 Å and 1 Te at 2.57 Å (of which 1 Te is now 3.42 Å away), and 2 Te atoms have moved 0.8 to 0.9 Å off their sites, and two Te have formed a bond of 2.83 Å.", "At a charge of 0 the defect can capture an electron from the conduction-band bottom, which frees 1.38 eV. The atoms then move, by 6.6 amu^½ Å in mass-weighted distance, and give 0.46 eV to phonons, so the emission peaks at 0.92 eV. Of that relaxation, 0.08 eV is the correction for the cell's size, mostly for the ions' polarisation beyond it. The motion and its forces are only those within the cell. By the forces that set off that motion, the phonons' mean energy is 17 meV, and so the Huang–Rhys factor is 28. That makes the band 0.21 eV wide at half its height in the cold, and 0.37 eV at 300 K. The two states' parabolas cross 0.45 eV up, which is the classical barrier to capture without light. Any error in HSE06's gap passes into these energies. Stiff modes rule the phonons' mean energy, so the Huang–Rhys factor is a lower bound. In our tests in GaN, this method's emission peaks were 0.15 to 0.9 eV too low.", "At a charge of +3 at least one starting structure didn't settle, or rearranged the whole cell, and is left out.", "These numbers aren't settled, and are only for information. Counted from the valence-band top, the runs put the level (+1/0) at 0.57 eV.", "With the Fermi level less than 0.38 eV below the conduction-band bottom its energy is below zero, so it would form until it had pushed the Fermi level back.", "The size correction reaches 1.9 eV, so the energy at a charge of +3 is less sure. The charge 0 is stable by only 0.29 eV, which is within this method's error, so it may not be stable at all. Only the nearest neighbours are listed, so longer bonds may be left out. HSE06 often makes so wide a gap too narrow, by a few tenths of an eV or, in the widest, by over 2 eV, so levels may lie further from one edge or both than is given, and one just inside the true gap may be missed. The edges' error also passes into the formation energies of charged states, and of those with a shallow or localised carrier."]}, "run_times": {"this_property": ["Our DFT code, r²SCAN single point, 2 runs (10 atoms): 11 s (75 k-points) and 16 s (5×5×5 k-mesh) on 4 vCPUs (Intel Xeon 6975P-C).", "Our DFT code, r²SCAN single point with band energies, 3 runs (10 atoms, 75 k-points): from 13 s (bands at 4 k-points) to 23 s (bands at 43 k-points) on 4 vCPUs, summing to 56 s.", "Our DFT code, HSE06 single point with band energies (10 atoms, 75 k-points, bands at 1 k-point): 83 s on 16 vCPUs (AMD EPYC).", "Our DFT code, r²SCAN DFPT Γ-point phonons, permittivity and Born charges with their ground state (10 atoms, 75 k-points, further k-points of its own for the field's response): 49 s on 16 vCPUs (AMD EPYC).", "pydefect, finite-size charge corrections, 37 runs: 2 to 4 s each on 4 vCPUs, summing to 87 s.", "Its runs, timed or not, include those on the perfect crystal, and any on an element, but not those behind its hull of competing phases."]}}